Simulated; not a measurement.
{"material": "amorphous LaTaO₄ on GaSb", "family": "amorphous insulators on silicon, germanium and other cubic channels", "design": {"channel": "GaSb", "host": "La", "guest": "Ta", "share": 0.5, "nitrogen": 0}, "what": "one periodic stack of amorphous LaTaO₄ and GaSb(001), with two interfaces", "formula": "Ga48La24Ta24O108Sb40", "method": "A stack is periodic, with two abrupt interfaces on GaSb(001), and has no native oxide, interlayer, hydrogen or fixed charge. Both of the channel's faces end in Ga. The insulator has just enough extra anions to take the electrons of the faces' cut bonds. The insulator was melted and quenched between the faces by the learned potential PET-MAD, with every mass set to 25 u, under restraints that keep the channel whole, its back bonds free of anions, the anions apart and the film unpolarised. Then r²SCAN relaxed it for up to about eight steps at one k-point, with the channel's inner planes held, and lined up the two sides by the potentials at their atoms. The insulator's edges are medians over 6 cells of the glass alone, which PET-MAD quenched and r²SCAN relaxed. They are from PBE0 with 1/ε∞ of exact exchange, in one snapshot of PET-MAD's zero-point and 300 K vibrations. The channel's edges are HSE06's at r²SCAN's lattice, with the valence edge raised as spin–orbit coupling raises r²SCAN's. The code is our DFT code, but for the channel's lattice and spin–orbit shift and the glass's ε∞, which are VASP's.", "check_against_measurements": {"summary": "This method failed its check, against internal photoemission from one group on 12 channels and photoemission from seven groups on silicon. Between channels, a change in the insulator's conduction edge over the channel's valence edge was 0.68 eV off (root mean square), where 0.5 was allowed and predicting no change gives 0.70. A change of insulator was 0.69 eV off for electrons, against 0.64, and 0.87 for holes, against 0.92. Without silica, both were about twice as far off as predicting no change. Against internal photoemission, the conduction edges of insulators other than silica lay 0.5 eV too low on silicon, on average, and 0.5 eV too high on germanium. Barriers for holes were 0.7 eV too high on average, and Al₂O₃'s and HfO₂'s on silicon 0.9 to 2.3 eV too high. Nine of the alloy channels weren't compared, SiGe among them. The channel's gap, which the barrier for electrons subtracts, is unchecked, as are the density, the permittivity and the bonds.", "properties": {}}, "caveats": ["The potential feels no long-range field, and it sets where the ions near the interface end up, and so the interface's dipole. Melting eight pairs again in r²SCAN moved their mean barriers by up to 0.7 eV, and the standard errors leave that out.", "A stack has a gap if r²SCAN gives it over 0.3 eV at its one k-point. The others are averaged in, and the mean is unsound if they are the majority.", "By our own rule, a cell is partly crystallised if its cations' strongest Bragg peak is over half a perfect crystal's. Glassy ones have 0.15 to 0.4 of it, and some lie between.", "The hybrid's gaps of these glasses can miss those of real films by about 2 eV either way. Silica's is 9.9 eV against a measured 8.9 (Afanas'ev and Stesmans, 2000)."], "this_stack": {"electron_barrier_ev": 2.219, "hole_barrier_ev": 3.061, "r2scan_gap_at_one_k_point_ev": 1.095}, "mean_of_all_stacks": {"electron_barrier_ev": 2.009, "hole_barrier_ev": 3.271, "percent_with_a_gap": 100.0}, "partly_crystallised": false, "strongest_bragg_peak_of_the_cations": 0.232, "mean_atom_of_the_channel_faces": {"bonds_to_insulator_anions": 1.938, "bonds_to_insulator_cations": 0.062, "bonds_along_the_face": 0.0, "share_with_under_four_bonds": 0.125}, "largest_force_left_ev_angstrom": 0.293, "quench_ps": 14.4, "structure_from_learned_potential": {"lattice_angstrom": [[12.272, 0.0, 0.0], [0.0, 12.272, 0.0], [0.0, 0.0, 33.959]], "sites_fractional": [["Ga", 0.0101, 0.0205, 0.4586], ["Ga", 0.1818, 0.2402, 0.4653], ["Ga", 0.0333, 0.5207, 0.4528], ["Ga", 0.2099, 0.7093, 0.4394], ["Ga", 0.5166, 0.0332, 0.4534], ["Ga", 0.7118, 0.2233, 0.4474], ["Ga", 0.5331, 0.5141, 0.4512], ["Ga", 0.7277, 0.7214, 0.443], ["Sb", 0.1216, 0.3713, 0.4064], ["Sb", 0.3587, 0.1367, 0.415], ["Sb", 0.1186, 0.8828, 0.4093], ["Sb", 0.3803, 0.6182, 0.4075], ["Sb", 0.6167, 0.3696, 0.4025], ["Sb", 0.872, 0.1214, 0.409], ["Sb", 0.6165, 0.878, 0.4079], ["Sb", 0.8798, 0.614, 0.4064], ["Ga", 0.9948, 0.2474, 0.3619], ["Ga", 0.2539, 0.0032, 0.3642], ["Ga", 0.9969, 0.7496, 0.3623], ["Ga", 0.2516, 0.4955, 0.3617], ["Ga", 0.4862, 0.2425, 0.362], ["Ga", 0.7483, 0.9968, 0.3624], ["Ga", 0.497, 0.7511, 0.3617], ["Ga", 0.7504, 0.4956, 0.3609], ["Sb", 0.125, 0.125, 0.3162], ["Sb", 0.375, 0.375, 0.3162], ["Sb", 0.125, 0.625, 0.3162], ["Sb", 0.375, 0.875, 0.3162], ["Sb", 0.625, 0.125, 0.3162], ["Sb", 0.875, 0.375, 0.3162], ["Sb", 0.625, 0.625, 0.3162], ["Sb", 0.875, 0.875, 0.3162], ["Ga", 0.0, 0.0, 0.271], ["Ga", 0.25, 0.25, 0.271], ["Ga", 0.0, 0.5, 0.271], ["Ga", 0.25, 0.75, 0.271], ["Ga", 0.5, 0.0, 0.271], ["Ga", 0.75, 0.25, 0.271], ["Ga", 0.5, 0.5, 0.271], ["Ga", 0.75, 0.75, 0.271], ["Sb", 0.125, 0.375, 0.2259], ["Sb", 0.375, 0.125, 0.2259], ["Sb", 0.125, 0.875, 0.2259], ["Sb", 0.375, 0.625, 0.2259], ["Sb", 0.625, 0.375, 0.2259], ["Sb", 0.875, 0.125, 0.2259], ["Sb", 0.625, 0.875, 0.2259], ["Sb", 0.875, 0.625, 0.2259], ["Ga", 0.0, 0.25, 0.1807], ["Ga", 0.25, 0.0, 0.1807], ["Ga", 0.0, 0.75, 0.1807], ["Ga", 0.25, 0.5, 0.1807], ["Ga", 0.5, 0.25, 0.1807], ["Ga", 0.75, 0.0, 0.1807], ["Ga", 0.5, 0.75, 0.1807], ["Ga", 0.75, 0.5, 0.1807], ["Sb", 0.125, 0.125, 0.1355], ["Sb", 0.375, 0.375, 0.1355], ["Sb", 0.125, 0.625, 0.1355], ["Sb", 0.375, 0.875, 0.1355], ["Sb", 0.625, 0.125, 0.1355], ["Sb", 0.875, 0.375, 0.1355], ["Sb", 0.625, 0.625, 0.1355], ["Sb", 0.875, 0.875, 0.1355], ["Ga", 0.9975, 0.001, 0.0907], ["Ga", 0.2514, 0.2532, 0.0889], ["Ga", 0.0006, 0.4998, 0.0904], ["Ga", 0.2504, 0.7533, 0.0895], ["Ga", 0.4988, 0.0003, 0.09], ["Ga", 0.7525, 0.2503, 0.0912], ["Ga", 0.5015, 0.5002, 0.0902], ["Ga", 0.7506, 0.7514, 0.0892], ["Sb", 0.1318, 0.3856, 0.0431], ["Sb", 0.377, 0.1263, 0.0432], ["Sb", 0.1273, 0.889, 0.0449], ["Sb", 0.38, 0.6285, 0.0461], ["Sb", 0.6314, 0.3752, 0.0458], ["Sb", 0.879, 0.1306, 0.0452], ["Sb", 0.63, 0.8839, 0.0438], ["Sb", 0.8859, 0.6327, 0.0441], ["Ga", 0.0212, 0.2415, 0.0011], ["Ga", 0.2259, 0.0338, 0.9972], ["Ga", 0.0389, 0.7355, 0.0017], ["Ga", 0.2359, 0.539, 0.9985], ["Ga", 0.5289, 0.2265, 0.0015], ["Ga", 0.7333, 0.0294, 0.9998], ["Ga", 0.4743, 0.785, 0.0055], ["Ga", 0.7783, 0.4857, 0.0052], ["O", 0.3984, 0.4431, 0.7507], ["O", 0.6013, 0.358, 0.6833], ["O", 0.9849, 0.535, 0.7002], ["O", 0.0127, 0.6985, 0.6254], ["La", 0.885, 0.6471, 0.8365], ["La", 0.6293, 0.2375, 0.7347], ["Ta", 0.3545, 0.8656, 0.9382], ["O", 0.423, 0.6069, 0.8097], ["La", 0.0629, 0.0927, 0.7505], ["O", 0.4785, 0.5016, 0.5833], ["O", 0.3527, 0.3096, 0.6114], ["O", 0.9829, 0.7752, 0.9523], ["O", 0.7556, 0.7491, 0.9576], ["O", 0.8258, 0.4336, 0.9597], ["O", 0.2181, 0.3196, 0.5097], ["O", 0.7721, 0.7327, 0.561], ["O", 0.4658, 0.2275, 0.778], ["O", 0.5894, 0.5762, 0.6627], ["O", 0.1727, 0.9437, 0.8672], ["O", 0.3152, 0.3662, 0.8186], ["O", 0.3259, 0.1115, 0.8349], ["O", 0.5131, 0.921, 0.5798], ["Ta", 0.8683, 0.8381, 0.5287], ["La", 0.7456, 0.2529, 0.9312], ["O", 0.7853, 0.3747, 0.722], ["O", 0.373, 0.3774, 0.891], ["Ta", 0.1299, 0.0385, 0.649], ["O", 0.6298, 0.119, 0.4751], ["O", 0.9505, 0.9194, 0.893], ["La", 0.6218, 0.6724, 0.9156], ["O", 0.6436, 0.1419, 0.9794], ["O", 0.7635, 0.7089, 0.6527], ["Ta", 0.9639, 0.4236, 0.9217], ["O", 0.1001, 0.8908, 0.7875], ["O", 0.9518, 0.5627, 0.8959], ["O", 0.4937, 0.7937, 0.9489], ["O", 0.3499, 0.2728, 0.7042], ["O", 0.741, 0.8037, 0.7228], ["O", 0.0141, 0.4355, 0.4968], ["Ta", 0.4228, 0.8739, 0.5389], ["O", 0.7972, 0.2093, 0.5557], ["Ta", 0.8734, 0.3473, 0.7754], ["O", 0.7303, 0.7309, 0.8035], ["Ta", 0.0413, 0.9017, 0.8386], ["O", 0.3924, 0.9368, 0.8894], ["O", 0.9482, 0.4981, 0.7836], ["O", 0.8137, 0.4542, 0.6452], ["O", 0.5346, 0.425, 0.834], ["O", 0.7129, 0.9394, 0.791], ["O", 0.1607, 0.1635, 0.8898], ["O", 0.7441, 0.4289, 0.8036], ["Ta", 0.2825, 0.0591, 0.8824], ["O", 0.1325, 0.1506, 0.9797], ["O", 0.341, 0.6839, 0.6224], ["La", 0.125, 0.2719, 0.8316], ["O", 0.6836, 0.9921, 0.8661], ["O", 0.3669, 0.1626, 0.9106], ["O", 0.6368, 0.6197, 0.4661], ["La", 0.6326, 0.0756, 0.5471], ["O", 0.8859, 0.867, 0.8221], ["O", 0.0103, 0.0621, 0.8276], ["O", 0.0936, 0.7352, 0.7249], ["O", 0.1662, 0.3783, 0.6604], ["O", 0.5527, 0.7924, 0.8512], ["O", 0.2826, 0.7556, 0.9132], ["Ta", 0.4671, 0.5958, 0.6244], ["La", 0.3758, 0.8664, 0.6422], ["O", 0.6666, 0.0643, 0.6154], ["O", 0.0704, 0.475, 0.9549], ["La", 0.8113, 0.1107, 0.8326], ["O", 0.2101, 0.9956, 0.7317], ["O", 0.0277, 0.5271, 0.5711], ["O", 0.2031, 0.2381, 0.7691], ["La", 0.3402, 0.615, 0.735], ["La", 0.6872, 0.8448, 0.6099], ["O", 0.855, 0.1477, 0.8961], ["O", 0.6662, 0.2483, 0.8588], ["O", 0.8344, 0.9412, 0.6508], ["Ta", 0.691, 0.4106, 0.8575], ["O", 0.9406, 0.2853, 0.8193], ["O", 0.9481, 0.9658, 0.5047], ["La", 0.1242, 0.6404, 0.9107], ["Ta", 0.7081, 0.4631, 0.6845], ["O", 0.0895, 0.9083, 0.6716], ["O", 0.2903, 0.7817, 0.7781], ["O", 0.3115, 0.4815, 0.9555], ["O", 0.2914, 0.8473, 0.5636], ["O", 0.1571, 0.6592, 0.9824], ["O", 0.7731, 0.7847, 0.8832], ["O", 0.259, 0.5815, 0.8598], ["La", 0.6123, 0.5861, 0.7886], ["O", 0.0513, 0.2949, 0.5685], ["O", 0.7736, 0.2227, 0.7772], ["O", 0.7512, 0.3264, 0.4857], ["Ta", 0.2, 0.8461, 0.7392], ["La", 0.6025, 0.6125, 0.5353], ["O", 0.5814, 0.2718, 0.5466], ["O", 0.4962, 0.474, 0.5013], ["O", 0.5481, 0.5517, 0.9662], ["Ta", 0.47, 0.4538, 0.9367], ["Ta", 0.0288, 0.5929, 0.7463], ["O", 0.9605, 0.2686, 0.9512], ["O", 0.7832, 0.9501, 0.5558], ["La", 0.8682, 0.5944, 0.5987], ["O", 0.558, 0.8142, 0.666], ["O", 0.1687, 0.5462, 0.7571], ["Ta", 0.8294, 0.8469, 0.7671], ["O", 0.9161, 0.9447, 0.7406], ["La", 0.3843, 0.3724, 0.5446], ["O", 0.9775, 0.286, 0.7401], ["La", 0.3522, 0.7661, 0.8424], ["Ta", 0.6398, 0.712, 0.6957], ["Ta", 0.1026, 0.4155, 0.5415], ["O", 0.46, 0.9906, 0.5038], ["O", 0.1292, 0.626, 0.471], ["O", 0.7099, 0.5774, 0.7239], ["O", 0.5289, 0.6848, 0.7345], ["O", 0.5555, 0.6971, 0.5972], ["Ta", 0.771, 0.0794, 0.6547], ["O", 0.4716, 0.7488, 0.5171], ["O", 0.0802, 0.3685, 0.889], ["La", 0.1457, 0.68, 0.5789], ["O", 0.2782, 0.0252, 0.641], ["La", 0.2399, 0.3017, 0.9352], ["O", 0.9914, 0.7667, 0.5467], ["O", 0.4617, 0.317, 0.9653], ["O", 0.8239, 0.9718, 0.9592], ["O", 0.805, 0.7858, 0.4834], ["La", 0.0081, 0.0825, 0.9203], ["O", 0.8248, 0.3839, 0.8852], ["O", 0.3015, 0.7968, 0.7003], ["O", 0.7392, 0.4719, 0.5576], ["La", 0.9785, 0.1284, 0.5494], ["O", 0.3534, 0.8753, 0.9954], ["O", 0.4602, 0.566, 0.8922], ["O", 0.0525, 0.746, 0.8539], ["O", 0.6991, 0.5686, 0.8614], ["La", 0.4719, 0.237, 0.8528], ["O", 0.9195, 0.7119, 0.7646], ["O", 0.865, 0.1943, 0.6477], ["La", 0.9813, 0.3342, 0.6734], ["Ta", 0.6871, 0.86, 0.8411], ["O", 0.0606, 0.0494, 0.6007], ["O", 0.604, 0.3983, 0.9096], ["Ta", 0.3135, 0.3618, 0.6595], ["O", 0.6943, 0.0956, 0.7011], ["O", 0.2327, 0.4935, 0.5569], ["Ta", 0.3793, 0.4942, 0.8472], ["Ta", 0.3438, 0.3045, 0.761], ["O", 0.0814, 0.1501, 0.6825], ["O", 0.3765, 0.502, 0.6651], ["Ta", 0.8537, 0.8399, 0.9319], ["La", 0.9413, 0.7902, 0.6775], ["O", 0.0865, 0.1339, 0.4842], ["Ta", 0.7188, 0.3304, 0.5385], ["O", 0.2476, 0.9872, 0.9444]]}, "structure_after_r2scan": {"lattice_angstrom": [[12.272, 0.0, 0.0], [0.0, 12.272, 0.0], [0.0, 0.0, 33.959]], "sites_fractional": [["Ga", 0.9976, 0.04, 0.4605], ["Ga", 0.153, 0.2695, 0.4684], ["Ga", 0.0235, 0.5255, 0.4508], ["Ga", 0.205, 0.7141, 0.4413], ["Ga", 0.509, 0.0392, 0.453], ["Ga", 0.7047, 0.2279, 0.4451], ["Ga", 0.5436, 0.5123, 0.4517], ["Ga", 0.7223, 0.7331, 0.4406], ["Sb", 0.1171, 0.3797, 0.4038], ["Sb", 0.3546, 0.1419, 0.4138], ["Sb", 0.1139, 0.8907, 0.4125], ["Sb", 0.3784, 0.6195, 0.4108], ["Sb", 0.6137, 0.3723, 0.3993], ["Sb", 0.8661, 0.1273, 0.4075], ["Sb", 0.6083, 0.885, 0.4065], ["Sb", 0.8746, 0.622, 0.4058], ["Ga", 0.9943, 0.2477, 0.3612], ["Ga", 0.253, 0.0028, 0.3647], ["Ga", 0.9993, 0.7538, 0.3631], ["Ga", 0.2555, 0.4997, 0.362], ["Ga", 0.4834, 0.2403, 0.361], ["Ga", 0.7469, 0.9966, 0.3619], ["Ga", 0.4939, 0.7494, 0.3622], ["Ga", 0.7517, 0.4977, 0.3604], ["Sb", 0.125, 0.125, 0.3162], ["Sb", 0.375, 0.375, 0.3162], ["Sb", 0.125, 0.625, 0.3162], ["Sb", 0.375, 0.875, 0.3162], ["Sb", 0.625, 0.125, 0.3162], ["Sb", 0.875, 0.375, 0.3162], ["Sb", 0.625, 0.625, 0.3162], ["Sb", 0.875, 0.875, 0.3162], ["Ga", 0.0, 0.0, 0.271], ["Ga", 0.25, 0.25, 0.271], ["Ga", 0.0, 0.5, 0.271], ["Ga", 0.25, 0.75, 0.271], ["Ga", 0.5, 0.0, 0.271], ["Ga", 0.75, 0.25, 0.271], ["Ga", 0.5, 0.5, 0.271], ["Ga", 0.75, 0.75, 0.271], ["Sb", 0.125, 0.375, 0.2259], ["Sb", 0.375, 0.125, 0.2259], ["Sb", 0.125, 0.875, 0.2259], ["Sb", 0.375, 0.625, 0.2259], ["Sb", 0.625, 0.375, 0.2259], ["Sb", 0.875, 0.125, 0.2259], ["Sb", 0.625, 0.875, 0.2259], ["Sb", 0.875, 0.625, 0.2259], ["Ga", 0.0, 0.25, 0.1807], ["Ga", 0.25, 0.0, 0.1807], ["Ga", 0.0, 0.75, 0.1807], ["Ga", 0.25, 0.5, 0.1807], ["Ga", 0.5, 0.25, 0.1807], ["Ga", 0.75, 0.0, 0.1807], ["Ga", 0.5, 0.75, 0.1807], ["Ga", 0.75, 0.5, 0.1807], ["Sb", 0.125, 0.125, 0.1355], ["Sb", 0.375, 0.375, 0.1355], ["Sb", 0.125, 0.625, 0.1355], ["Sb", 0.375, 0.875, 0.1355], ["Sb", 0.625, 0.125, 0.1355], ["Sb", 0.875, 0.375, 0.1355], ["Sb", 0.625, 0.625, 0.1355], ["Sb", 0.875, 0.875, 0.1355], ["Ga", 0.0051, 0.9921, 0.0911], ["Ga", 0.2534, 0.2512, 0.0888], ["Ga", 0.9975, 0.4991, 0.0883], ["Ga", 0.2548, 0.7492, 0.0895], ["Ga", 0.5025, 0.9961, 0.0902], ["Ga", 0.759, 0.2457, 0.0917], ["Ga", 0.5079, 0.492, 0.0909], ["Ga", 0.759, 0.7433, 0.0891], ["Sb", 0.1357, 0.3826, 0.0426], ["Sb", 0.3773, 0.1195, 0.0429], ["Sb", 0.1282, 0.8745, 0.0431], ["Sb", 0.3874, 0.6207, 0.0476], ["Sb", 0.6392, 0.3696, 0.0461], ["Sb", 0.8871, 0.1229, 0.0477], ["Sb", 0.6374, 0.878, 0.0459], ["Sb", 0.8738, 0.6171, 0.0386], ["Ga", 0.0264, 0.2341, 0.0032], ["Ga", 0.2263, 0.0215, 0.9973], ["Ga", 0.0418, 0.7127, 0.0013], ["Ga", 0.2534, 0.5253, 0.9985], ["Ga", 0.5422, 0.2142, 0.0056], ["Ga", 0.7456, 0.0187, 0.0027], ["Ga", 0.4881, 0.7729, 0.0081], ["Ga", 0.7382, 0.4957, 0.9909], ["O", 0.379, 0.4466, 0.7497], ["O", 0.6016, 0.3725, 0.6971], ["O", 0.9803, 0.5643, 0.6938], ["O", 0.9913, 0.7071, 0.6181], ["La", 0.9003, 0.6375, 0.8328], ["La", 0.6584, 0.2484, 0.7451], ["Ta", 0.367, 0.8471, 0.9414], ["O", 0.4287, 0.6042, 0.8105], ["La", 0.0619, 0.1199, 0.7403], ["O", 0.4622, 0.528, 0.5812], ["O", 0.3455, 0.3261, 0.611], ["O", 0.9927, 0.7547, 0.9508], ["O", 0.7697, 0.732, 0.9544], ["O", 0.824, 0.4351, 0.9524], ["O", 0.2058, 0.3352, 0.5129], ["O", 0.7665, 0.7516, 0.5583], ["O", 0.4719, 0.2287, 0.7731], ["O", 0.5917, 0.587, 0.6657], ["O", 0.2008, 0.925, 0.865], ["O", 0.329, 0.3576, 0.8194], ["O", 0.335, 0.1014, 0.8355], ["O", 0.4884, 0.9233, 0.5826], ["Ta", 0.8501, 0.8637, 0.5257], ["La", 0.7457, 0.2485, 0.9362], ["O", 0.8073, 0.3821, 0.7193], ["O", 0.3891, 0.3644, 0.8918], ["Ta", 0.1289, 0.0511, 0.6354], ["O", 0.6212, 0.1263, 0.473], ["O", 0.9709, 0.9186, 0.8979], ["La", 0.638, 0.6712, 0.9105], ["O", 0.6531, 0.1282, 0.9831], ["O", 0.7628, 0.7235, 0.6514], ["Ta", 0.964, 0.4064, 0.92], ["O", 0.1052, 0.9014, 0.7908], ["O", 0.9704, 0.5322, 0.8861], ["O", 0.506, 0.7725, 0.9512], ["O", 0.3376, 0.2787, 0.7008], ["O", 0.7601, 0.81, 0.7223], ["O", 0.0133, 0.4252, 0.4911], ["Ta", 0.4063, 0.8805, 0.5385], ["O", 0.7506, 0.2349, 0.55], ["Ta", 0.908, 0.3545, 0.7696], ["O", 0.7504, 0.7363, 0.8035], ["Ta", 0.0521, 0.9055, 0.8439], ["O", 0.4102, 0.9134, 0.8919], ["O", 0.9621, 0.511, 0.7778], ["O", 0.803, 0.459, 0.6435], ["O", 0.5443, 0.4271, 0.8299], ["O", 0.7197, 0.9404, 0.7885], ["O", 0.1986, 0.1476, 0.8977], ["O", 0.7642, 0.4204, 0.7975], ["Ta", 0.3073, 0.0405, 0.8839], ["O", 0.1386, 0.1436, 0.9802], ["O", 0.3636, 0.7184, 0.6249], ["La", 0.1548, 0.2483, 0.8368], ["O", 0.6814, 0.9969, 0.8618], ["O", 0.4089, 0.1391, 0.9089], ["O", 0.6347, 0.6289, 0.4638], ["La", 0.6062, 0.0945, 0.5479], ["O", 0.8955, 0.898, 0.8223], ["O", 0.0303, 0.0709, 0.8442], ["O", 0.0854, 0.7655, 0.7201], ["O", 0.1597, 0.3968, 0.6572], ["O", 0.5688, 0.7816, 0.8487], ["O", 0.2871, 0.7416, 0.9171], ["Ta", 0.4721, 0.6133, 0.6255], ["La", 0.3733, 0.8915, 0.6521], ["O", 0.6496, 0.0768, 0.6163], ["O", 0.0751, 0.4649, 0.9491], ["La", 0.8264, 0.1081, 0.8322], ["O", 0.1967, 0.9946, 0.7245], ["O", 0.9985, 0.5585, 0.5569], ["O", 0.2099, 0.2317, 0.7692], ["La", 0.3562, 0.6294, 0.7359], ["La", 0.6769, 0.8616, 0.6091], ["O", 0.8411, 0.1386, 0.8982], ["O", 0.6705, 0.242, 0.8335], ["O", 0.8294, 0.9601, 0.6462], ["Ta", 0.7037, 0.3953, 0.8498], ["O", 0.9922, 0.2978, 0.8101], ["O", 0.9196, 0.0005, 0.5042], ["La", 0.1266, 0.6281, 0.9115], ["Ta", 0.7116, 0.4707, 0.6881], ["O", 0.0951, 0.909, 0.6462], ["O", 0.2916, 0.7863, 0.782], ["O", 0.3456, 0.4615, 0.9596], ["O", 0.2641, 0.854, 0.5514], ["O", 0.1651, 0.6403, 0.9829], ["O", 0.7857, 0.7927, 0.8822], ["O", 0.2703, 0.5691, 0.862], ["La", 0.623, 0.5993, 0.7907], ["O", 0.0247, 0.3317, 0.5736], ["O", 0.8314, 0.214, 0.7716], ["O", 0.7305, 0.3401, 0.4809], ["Ta", 0.1944, 0.854, 0.7438], ["La", 0.5994, 0.632, 0.5342], ["O", 0.5383, 0.2759, 0.5442], ["O", 0.5298, 0.4619, 0.5035], ["O", 0.6042, 0.5193, 0.9611], ["Ta", 0.4922, 0.4364, 0.9334], ["Ta", 0.0311, 0.6135, 0.7403], ["O", 0.943, 0.2597, 0.9581], ["O", 0.7577, 0.9691, 0.5537], ["La", 0.8468, 0.6021, 0.5968], ["O", 0.5633, 0.8269, 0.6691], ["O", 0.1743, 0.5776, 0.7482], ["Ta", 0.8458, 0.8595, 0.7667], ["O", 0.9279, 0.9585, 0.7389], ["La", 0.3694, 0.3916, 0.5461], ["O", 0.0036, 0.309, 0.7289], ["La", 0.35, 0.7608, 0.8442], ["Ta", 0.6507, 0.7236, 0.6961], ["Ta", 0.0844, 0.4374, 0.5408], ["O", 0.4548, 0.9943, 0.5034], ["O", 0.1211, 0.627, 0.4703], ["O", 0.7211, 0.5873, 0.7253], ["O", 0.5438, 0.6994, 0.7377], ["O", 0.577, 0.6987, 0.5984], ["Ta", 0.7704, 0.1002, 0.6481], ["O", 0.4602, 0.7552, 0.5183], ["O", 0.0554, 0.3059, 0.8934], ["La", 0.1215, 0.7099, 0.5702], ["O", 0.2791, 0.0463, 0.6334], ["La", 0.2949, 0.2591, 0.9442], ["O", 0.983, 0.8062, 0.5398], ["O", 0.4893, 0.2986, 0.9634], ["O", 0.8322, 0.9557, 0.9626], ["O", 0.7949, 0.8076, 0.4797], ["La", 0.0125, 0.1037, 0.9181], ["O", 0.8254, 0.3574, 0.8799], ["O", 0.3035, 0.8029, 0.7058], ["O", 0.7161, 0.4812, 0.5552], ["La", 0.9417, 0.1669, 0.551], ["O", 0.3641, 0.8576, 0.9981], ["O", 0.4786, 0.5518, 0.8933], ["O", 0.0521, 0.7479, 0.8556], ["O", 0.7145, 0.5558, 0.8578], ["La", 0.4845, 0.2284, 0.8485], ["O", 0.937, 0.7256, 0.7685], ["O", 0.8687, 0.202, 0.6287], ["La", 0.9745, 0.3486, 0.6619], ["Ta", 0.6976, 0.8627, 0.8394], ["O", 0.0676, 0.0826, 0.5872], ["O", 0.6088, 0.361, 0.901], ["Ta", 0.3069, 0.379, 0.6588], ["O", 0.7201, 0.1341, 0.6974], ["O", 0.2113, 0.5155, 0.557], ["Ta", 0.3919, 0.4855, 0.8463], ["Ta", 0.346, 0.3023, 0.7574], ["O", 0.0678, 0.1485, 0.673], ["O", 0.3764, 0.5173, 0.6635], ["Ta", 0.8676, 0.8329, 0.9322], ["La", 0.9427, 0.8094, 0.6698], ["O", 0.064, 0.1592, 0.4846], ["Ta", 0.6686, 0.3536, 0.5304], ["O", 0.2704, 0.9786, 0.946]]}, "definitions": "The barrier for holes is the channel's valence edge less the insulator's, and that for electrons is the insulator's conduction edge less the channel's. By our own rule, the glass's valence edge passes over one filled level for every 20 anions, which in oxides usually puts it 0.2 to 0.7 eV under the highest, and with nitrogen can put it further. Its conduction edge passes over up to as many empty levels that are spread over fewer than ten atoms.", "run_times": ["r²SCAN and HSE06 on the channel's crystal in our DFT code (8 atoms): 64 s on 16 vCPUs (AMD EPYC).", "melt, quench and vibrations of the glass with PET-MAD, 6 runs (96 atoms): 707 to 2,110 s each on 4 vCPUs (AMD EPYC, Intel Xeon).", "r²SCAN relaxation of the glass in our DFT code, 6 runs (96 atoms): 249 to 568 s each on 16 vCPUs (AMD EPYC).", "levels of the glass in our DFT code, once with HSE06 and twice with dielectric-dependent PBE0, 6 runs (96 atoms): 239 to 573 s each on 16 vCPUs (AMD EPYC, Intel Xeon).", "melt and quench of the insulator on the channel with PET-MAD, 10 runs (244 atoms): 718 to 1,543 s each on 16 vCPUs (AMD EPYC, Intel Xeon).", "r²SCAN relaxation of the stack in our DFT code, 10 runs (244 atoms): 389 to 604 s each on 16 vCPUs (AMD EPYC, Intel Xeon)."]}